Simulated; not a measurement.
{"formula": "Ag2HgSiS4", "space_group": "Pmn2_1", "property": "quasiparticle band gap", "method": {"name": "G₀W₀ from r²SCAN with the DFT code's correction for the incomplete basis, without phonons or spin–orbit coupling, but for the values that name the coupling", "program": "The DFT code, with the basis correction from", "known_error": "In our tests on 29 compounds of Ag, G₀W₀ from r²SCAN with the basis correction and the self-energy's diagonal alone missed 16 measured band gaps by 0.2 eV on average (by 7% in the median) and by 0.4 at worst, and was too wide in 4 and too narrow in 12. It lay from 0.27 eV below to 0.70 eV above the 13 measured optical gaps, which excitons can lower, and differed from them by 9% in the median. Spin–orbit coupling was included in those tests."}, "notes": ["For the gap with spin–orbit coupling, each band edge is moved as the coupling moves it in r²SCAN.", "Excitons absorb light below this gap: by some tens of meV in a covalent semiconductor, by up to several tenths of an eV in an oxide, and by 1 to 4 eV where molecular ions or separate groups, such as NO₂⁻ or VO₄³⁻, hold them."], "structure": {"cell": {"a": 7.665, "b": 7.04, "c": 6.636}, "sites": [["Ag", "4b", 0.2412, 0.1707, 0], ["Hg", "2a", 0, 0.3673, 0.4858], ["Si", "2a", 0, 0.6756, 0.9825], ["S", "2a", 0, 0.3913, 0.8726], ["S", "2a", 0, 0.6852, 0.3037], ["S", "4b", 0.2252, 0.827, 0.8778]], "relaxed_in": "r²SCAN", "starting_structure": "a guess, made by putting other elements into another crystal's structure, and relaxing or resizing it with learned potentials"}, "values": {"band_gap_eV": 1.87, "gap_type": "direct", "valence_top_at": "Γ", "conduction_bottom_at": "Γ", "least_direct_gap_eV": 1.87, "numerical_error_eV": 0.25, "quasiparticle_weight_at_valence_top": 0.76, "quasiparticle_weight_at_conduction_bottom": 0.79, "gap_between_the_same_states_in_r²SCAN_eV": 0.94, "gap_between_the_same_states_with_bare_exchange_eV": 7.8, "band_gap_with_spin_orbit_eV": 1.86, "least_direct_gap_with_spin_orbit_eV": 1.86}, "ground_state": {"method": "r²SCAN", "program": "dft", "energy_above_hull_meV_per_atom": 0, "band_gap_eV": 0.94, "band_gap_with_spin_orbit_eV": 0.93, "magnetic_order": "none"}, "notes_on_the_results": {"notes": ["On 32 k-points, with the screening and the empty bands cut off at 100 eV, G₀W₀'s gap is an unconverged 1.58 eV between the final edge states. Extrapolating the mesh, from 16 and 32 points, changes that by +0.03 eV. The DFT code's own correction for the incomplete basis, taken from two further runs on that finer mesh, one without it and one with it and with the program's own choice of bands and screening cutoff, changes it by +0.26 eV. The numerical error is about ±0.25 eV, mostly from the basis. The basis's share of that error isn't measured for this crystal, but is taken as 40% of the correction, and at least 0.25 eV.", "The compact d levels of Ag converge very slowly with the basis in GW, so where they form a band edge, the gap rests on the DFT code's correction for that basis, and may be off by a few tenths of an eV.", "Spin–orbit coupling changes r²SCAN's gap by under 0.02 eV.", "As is usual, this G₀W₀ takes only the self-energy's diagonal, and linearises the quasiparticle equation. The weights Z are from the runs without the basis correction.", "The DFT code gives the quasiparticle levels and their correction for the basis, and our own scripts extrapolate them in k-points and interpolate them onto a denser mesh of k-points."]}, "run_times": {"this_property": ["G₀W₀@r²SCAN quasiparticle energies with their ground state, 2 runs (16 atoms, 899 bands, 100 eV screening cutoff): 39 s (16 k-points) and 89 s (32 k-points) on 16 vCPUs (AMD EPYC).", "r²SCAN single point with band energies (16 atoms, 72 k-points, bands at 7 k-points): 20 s on 4 vCPUs (AMD EPYC).", "G₀W₀@r²SCAN quasiparticle energies without the basis correction, with their ground state (16 atoms, 32 k-points, 899 bands, 100 eV screening cutoff): 12 min on 4 vCPUs (Intel Xeon).", "G₀W₀@r²SCAN quasiparticle energies with the basis correction, with their ground state (16 atoms, 32 k-points, 534 bands, 100 eV screening cutoff): 8.6 min on 4 vCPUs (Intel Xeon).", "r²SCAN+SOC single point with band energies (16 atoms, 48 k-points, with a search for the band edges over many further k-points): 25 s on 16 vCPUs (AMD EPYC).", "Together these used 2.0 vCPU-hours."]}}